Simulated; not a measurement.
{"formula": "BaCu3GaS4", "space_group": "P3_221", "property": "effective masses", "method": {"name": "r²SCAN without spin–orbit coupling or phonons, as the bare bands' conductivity masses, averaged over each edge's carriers at 300 K", "program": "The DFT code and BoltzTraP2 26.3.1", "known_error": "In our tests against HSE06 with spin–orbit coupling, r²SCAN's mean masses were 8% off for the electrons of 12 semiconductors and 13% off for the holes of nine, which were mostly too light."}, "notes": ["A carrier's mass is the harmonic mean over directions.", "The distance to the next band is the least at one k-point, among the states within 0.1 eV of the edge.", "Spin–orbit coupling splits a degenerate valence top, and can make the holes' density-of-states mass lighter.", "The remaining notes are on the crystal's structure and ground state.", "r²SCAN puts Cu's and Ag's filled d levels too high, so such a compound's gap is typically 0.6 to 1.1 eV too narrow, and can close."], "values": {"electron_mass_mₑ": 0.2, "electron_masses_by_direction_mₑ": {"in the ab plane": 0.2, "along c": 0.21}, "electron_density_of_states_mass_mₑ": 0.2, "effective_density_of_conduction_states_at_300_K_per_cm3": 2.2e+18, "conduction_bottom_at": "Γ", "distance_to_the_next_conduction_band_eV": 0.57, "hole_mass_mₑ": 1.9, "hole_masses_by_direction_mₑ": {"in the ab plane": 1.6, "along c": 3.0}, "hole_density_of_states_mass_mₑ": 2.3, "effective_density_of_valence_states_at_300_K_per_cm3": 8.8e+19, "valence_top_at": "Γ", "distance_to_the_next_valence_band_eV": 0.0}, "structure": {"cell": {"a": 6.316, "c": 15.539}, "sites": [["Ba", "3a", 0.4603, 0, "2/3"], ["Cu", "3b", 0.7879, 0, "1/6"], ["Cu", "6c", 0.0693, 0.4518, 0.5833], ["Ga", "3b", 0.2813, 0, "1/6"], ["S", "6c", 0.0393, 0.5387, 0.9441], ["S", "6c", 0.1137, 0.7904, 0.5017]], "relaxed_in": "r²SCAN", "starting_structure": "a calculated one from the Open Quantum Materials Database"}, "ground_state": {"method": "r²SCAN", "program": "dft", "energy_above_hull_meV_per_atom": 8, "magnetic_order": "none"}, "notes_on_the_results": {"notes": ["Two bands meet at the valence top, to within 5 meV."]}, "run_times": {"this_property": ["r²SCAN single point with band energies, 6 runs (27 atoms, 36 k-points): from 17 s (bands at 19 k-points) to 6.8 min (bands at 320 k-points) on 16 vCPUs, summing to 13 min.", "BoltzTraP2, band interpolation and Boltzmann transport (27 atoms, 7 bands, 272 irreducible k-points): 6 s on 4 vCPUs (AMD EPYC).", "Together these used 3.3 vCPU-hours."]}}